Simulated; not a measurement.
{"formula": "YScO3", "space_group": "Pnma", "property": "point defect", "of": {"defect": "Zr on Sc's site"}, "method": {"name": "r²SCAN supercell at one k-point, searched from several starting structures in PBEsol, relaxed in VASP, given its energies by single points in our DFT code, corrected for its size, and set against HSE06's band edges", "program": "VASP 6.6.1 for the supercells' structures, with our DFT code for their energies, our DFT code for the band edges and the permittivity, and pydefect 0.10.1 for the correction", "known_error": "Twenty donors' levels were 0.15 eV from measured ones on average, but the seven deeper than 0.1 eV were 0.4 off and the worst 1.4; formation energies were 0.5 eV off for Schottky and Frenkel pairs, nearly all in halides, and a like calculation of neutral oxygen vacancies was 0.8 eV off. All those tests but the oxygen vacancies' had VASP's energies for the supercells, and not our DFT code's. The cells weren't relaxed again in our DFT code, which would usually change the energies only slightly. A capture's relaxation and emission peak are more sensitive to that."}, "notes": ["Charges from +1 to −3 were calculated, in a supercell of 80 atoms whose images lie 10.8 Å apart. There, at one mean-value k-point, away from Γ, VASP relaxed 18 defect structures with PBEsol, and then, with r²SCAN, the best at each charge that the defect held. A relaxation stops, often at its first step in the second functional, once it is predicted to gain under 4 meV more in the first or 8 meV in the second, and that gain is counted. One that runs out of steps may have up to 50 meV left. The size correction (after Kumagai and Oba) uses a static permittivity of 21 to 34 by axis.", "The remaining notes are on the crystal's structure and ground state.", "The gap in r²SCAN is typically 20 to 30% too narrow, by our tests."], "caution": "Some of these results are doubtful; see the notes after them.", "structure": {"cell": {"a": 5.712, "b": 7.911, "c": 5.421}, "sites": [["Y", "4c", 0.0631, 0.25, 0.4803], ["Sc", "4a", 0, 0, 0], ["O", "4c", 0.4433, 0.25, 0.6292], ["O", "8d", 0.1939, 0.5677, 0.691]], "relaxed_in": "r²SCAN", "starting_structure": "a calculated one from the Materials Project"}, "values": {"host_band_gap_eV": 6.33, "stable_charges": [1, -2, -3], "further_charges_may_be_stable": true, "transition_levels": [{"charges": "+1/-2", "above_valence_band_eV": 5.42, "below_conduction_band_eV": 0.91}, {"charges": "-2/-3", "above_valence_band_eV": 6.07, "below_conduction_band_eV": 0.26}], "formation_energy_with_fermi_level_at_valence_band_top_eV": {"+1": -4.13, "0": 1.29, "-1": 6.84, "-2": 12.13, "-3": 18.2}, "formation_energy_with_fermi_level_in_mid_gap_eV": -0.97, "growth_for_these_energies": {"favours_the_defect": "most", "chemical_potentials_from_elements_at_0_K_eV": {"Zr": -0.2, "Sc": -1.23}, "in_equilibrium_with": ["the phases into which the crystal would decompose, in its place", "solid Y₃ScO₆ (structure by analogy)", "solid ZrO (structure by analogy)", "solid Y₄Zr₃O₁₂ from the Materials Project"]}, "unpaired_electrons": {"+1": 0, "-2": 1, "-3": 0}, "capture_of_a_carrier": {"charge_before": -2, "captures": "hole", "zero_phonon_line_eV": 5.29, "relaxation_energy_eV": 0.62, "mean_phonon_energy_meV": 69, "huang_rhys_factor": null, "classical_barrier_to_nonradiative_capture_eV": null, "emission_peak_if_radiative_eV": 4.67, "emission_width_at_300_K_eV": 0.52}}, "ground_state": {"method": "r²SCAN", "program": "our DFT code", "energy_above_hull_meV_per_atom": 15, "magnetic_order": "none"}, "notes_on_the_results": {"notes": ["Aligned by the mean electrostatic potential, HSE06's valence-band top lies 0.71 eV below r²SCAN's, and its conduction-band bottom 0.54 eV above r²SCAN's, whose gap is 5.08 eV with the supercell's settings. Unless it is said below, a deep level stays put while those edges move, so its depth changes by that edge's shift.", "The formation energies and levels are from single points in our DFT code with r²SCAN, at the same k-point, on the structures that VASP relaxed: the perfect cell's and the defect's at charges of +1, 0, −1, −2 and −3. The elements' energies are our DFT code's too, as the chemical potentials are. The structures, the spins, the orbitals that decide which states count and the relaxation that follows a capture are VASP's. So are r²SCAN's own gap and band edges above, and the energy by which the perfect crystal traps a carrier, which therefore compares only roughly with the energies here.", "The level (+1/−2) takes more than one electron at once (negative U), and there the charge 0 lies 0.01 eV higher and −1 lies 0.13 eV higher.", "At a charge of +1, it has 6 O at 2.07 to 2.11 Å, where Sc had 6 O at 2.08 to 2.12 Å. At a charge of −2, with one unpaired electron and 77% of the atoms' spin on one Zr and one Y, it has 6 O at 2.16 to 2.34 Å, where Sc had 6 O at 2.08 to 2.12 Å, and lies 0.3 Å off the site, and one O atom has moved 1.0 Å off its site. At a charge of −3, it has 6 O at 2.12 to 2.41 Å, where Sc had 6 O at 2.08 to 2.12 Å, and lies 0.4 Å off the site, and one O atom has moved 0.7 Å off its site.", "These energies put the crystal 15 meV per atom above its competing phases of other formulas, which is within the functional's error, so it is taken as level with them, which narrows the chemical potentials' range or fixes them.", "At a charge of −2 the defect can capture a hole from the valence-band top, which frees 5.29 eV. The atoms then move, by 7.8 amu^½ Å in mass-weighted distance, and give 0.62 eV to phonons, so the emission peaks at 4.67 eV. Of that relaxation, 0.34 eV is the correction for the cell's size, mostly for the ions' polarisation beyond it. The motion and its forces are only those within the cell. By the forces that set off that motion, the phonons' mean energy is 69 meV. That makes the band 0.49 eV wide at half its height in the cold, and 0.52 eV at 300 K. The classical barrier to capture and the Huang–Rhys factor are too sensitive to the small forces that were left on the initial structure to be given. Any error in HSE06's gap passes into these energies. This capture is at the level (−1/−2), 5.29 eV above the valence-band top and 1.04 eV below the conduction-band bottom. That isn't among the levels above, since the state at a charge of −1 misses being stable by 0.13 eV where it comes nearest. In that state, with two unpaired electrons and 53% of the atoms' spin on one Zr, it has 6 O at 2.17 to 2.23 Å, where Sc had 6 O at 2.08 to 2.12 Å. Stiff modes rule the phonons' mean energy, and far softer ones the atoms' motion, so a Huang–Rhys factor made from that energy couldn't be trusted. The hole is taken from its band's edge, though by this method it first traps itself in this crystal, by 0.47 eV, which would lower the zero-phonon line by as much. In our tests in GaN, this method's emission peaks were 0.15 to 0.9 eV too low.", "Where Zr has a partly filled d or f shell, its levels are less sure, since r²SCAN misplaces such a shell. That near the conduction-band bottom, and at so high a charge, (−2/−3) may not lie in the gap at all, given the error of the correction for the cell's size.", "O₂ is taken as no richer than at 1000 K and 1 bar, and all else is at 0 K. With the Fermi level less than 4.13 eV above the valence-band top, or less than 0.26 eV below the conduction-band bottom, its energy is below zero, so it would form until it had pushed the Fermi level back.", "The level (−2/−3) lies inside r²SCAN's own conduction band, and would leave the gap if it moved with that edge to HSE06's. By this method, the last electron at a charge of −3 is bound hardly more deeply, if at all, than one that traps itself in the perfect crystal, which gains 0.47 eV with its self-interaction avoided. So it may belong or pass to the host, and that charge may not be stable. Each charge's spin was chosen in PBEsol, at a k-point that splits degenerate levels, so a higher one may be the true one. Only the nearest neighbours are listed, so longer bonds may be left out. HSE06 often makes so wide a gap too narrow, by a few tenths of an eV or, in the widest, by over 2 eV, so levels may lie further from one edge or both than is given, and one just inside the true gap may be missed. The edges' error also passes into the formation energies of charged states, and of those with a shallow or localised carrier."]}, "run_times": {"this_property": ["Our DFT code, r²SCAN single point, 7 runs: from 6 s (20 atoms, 36 k-points) to 1.8 min (80 atoms, 1 k-point, spin-polarised) on 4 vCPUs, summing to 5.2 min.", "Our DFT code, HSE06 single point with band energies (20 atoms, 24 k-points, bands at 1 k-point): 37 s on 16 vCPUs (AMD EPYC).", "Our DFT code, r²SCAN single point with band energies (20 atoms, 90 k-points, bands at 4 k-points): 14 s on 4 vCPUs (AMD EPYC).", "Our DFT code, r²SCAN DFPT Γ-point phonons, permittivity and Born charges with their ground state (20 atoms, 36 k-points, further k-points of its own for the field's response): 38 s on 16 vCPUs (AMD EPYC).", "pydefect, finite-size charge corrections, 21 runs: 1 to 5 s each on 4 vCPUs (AMD EPYC), summing to 48 s.", "Its runs, timed or not, include those on the perfect crystal, and any on an element, but not those behind its hull of competing phases."]}}